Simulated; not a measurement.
{"formula": "Ni3Mn2Cr(PO4)6", "space_group": "P1", "property": "magnetic ground state among collinear orders", "method": {"name": "r²SCAN+U (U = 2.4 eV on Ni, 1.7 eV on Mn and 1 eV on Cr)", "program": "dft", "known_error": "On oxides and halides with a U in our tests, it told rightly whether a magnet has a net moment or is an antiferromagnet in 158 of 184, missed measured ordered moments by 0.3 μB on average, and gave an order to 10 of 11 that really have none. Its competing phases and elements may have used any of our builds. Put on one zero, their energies agreed within 0.13 meV per atom in nine of ten, but about one magnetic run in fifty ended in another state."}, "notes": ["The moments are spins alone, and a site's is that within a sphere whose radius is about 0.4 of its atom's shortest bond.", "A label such as Ni1 counts that element's sites, in the structure's order.", "The polarisation is averaged over about 0.1 eV.", "With a U, an order of the d orbitals can distort a crystal far more than it really does."], "caution": "Some of these results are doubtful; see the notes after them.", "values": {"magnetic_order": "ferromagnetic", "kind_of_order_is_decided_in_this_method": false, "net_moment_μB_per_formula_unit": 14.0, "magnetisation_T": 0.39, "site_moments_μB": {"Ni1": 1.4, "Ni3": 1.6, "Ni2": 1.39, "Mn1": 3.52, "Mn2": 3.6, "Cr": 1.8, "O16": -0.09, "O6": -0.04, "O13": -0.03, "O11": -0.06, "O21": -0.11, "O3": -0.15, "O7": -0.05, "O23": -0.08, "O1": -0.09}, "spin_polarisation_at_fermi_level_percent": 100, "whole_band_gap_of_the_insulating_spin_eV": 2.93, "list_of_orders_from_another_structure_or_filling": [{"order": "parallel spins", "energy_meV_per_magnetic_atom": 0}, {"order": "spins opposed in none of the Mn–Ni pairs at 2.88 Å, none at 2.91 Å, none of the Cr–Ni pairs at 4.38 Å, none of the Ni–Ni pairs at 4.39 Å and 1/3 of the Cr–Mn pairs at 4.93 Å", "energy_meV_per_magnetic_atom": 16.1}, {"order": "spins opposed in none of the Mn–Ni pairs at 2.88 Å, all at 2.91 Å, none of the Cr–Ni pairs at 4.38 Å, all of the Ni–Ni pairs at 4.39 Å and none of the Cr–Mn pairs at 4.93 Å", "energy_meV_per_magnetic_atom": 16.6}, {"order": "Cr opposed to Ni and Mn (spins opposed in none of the Mn–Ni pairs at 2.88 Å, none at 2.91 Å, all of the Cr–Ni pairs at 4.38 Å, none of the Ni–Ni pairs at 4.39 Å and all of the Cr–Mn pairs at 4.93 Å)", "energy_meV_per_magnetic_atom": 40}, {"order": "spins opposed in all of the Mn–Ni pairs at 2.88 Å, none at 2.91 Å, none of the Cr–Ni pairs at 4.38 Å, none of the Ni–Ni pairs at 4.39 Å and none of the Cr–Mn pairs at 4.93 Å", "energy_meV_per_magnetic_atom": 49}, {"order": "Mn and Cr opposed to Ni (spins opposed in all of the Mn–Ni pairs at 2.88 Å, all at 2.91 Å, all of the Cr–Ni pairs at 4.38 Å, none of the Ni–Ni pairs at 4.39 Å and none of the Cr–Mn pairs at 4.93 Å)", "energy_meV_per_magnetic_atom": 77}, {"order": "Mn opposed to Ni and Cr (spins opposed in all of the Mn–Ni pairs at 2.88 Å, all at 2.91 Å, none of the Cr–Ni pairs at 4.38 Å, none of the Ni–Ni pairs at 4.39 Å and all of the Cr–Mn pairs at 4.93 Å)", "energy_meV_per_magnetic_atom": 104}]}, "structure": {"cell": {"a": 8.155, "b": 8.216, "c": 8.5, "alpha": 93.21, "beta": 117.59, "gamma": 117.51}, "sites": [["Ni", "1a", 0, 0, 0], ["Ni", "1a", 0.0037, 0.5024, 0.5024], ["Ni", "1a", 0.5774, 0.2204, 0.7974], ["Mn", "1a", 0.2909, 0.3628, 0.65], ["Mn", "1a", 0.2907, 0.8619, 0.1498], ["Cr", "1a", 0.5729, 0.7138, 0.2916], ["P", "1a", 0.0753, 0.91, 0.6822], ["P", "1a", 0.085, 0.402, 0.9002], ["P", "1a", 0.4996, 0.3171, 0.3989], ["P", "1a", 0.501, 0.8083, 0.6125], ["P", "1a", 0.7744, 0.1103, 0.1867], ["P", "1a", 0.8039, 0.6121, 0.1102], ["O", "1a", 0.1116, 0.9183, 0.8793], ["O", "1a", 0.12, 0.2506, 0.9702], ["O", "1a", 0.1219, 0.7563, 0.6517], ["O", "1a", 0.1373, 0.4203, 0.7434], ["O", "1a", 0.2458, 0.1149, 0.7003], ["O", "1a", 0.2669, 0.6114, 0.0648], ["O", "1a", 0.3176, 0.6008, 0.5837], ["O", "1a", 0.3264, 0.1119, 0.2384], ["O", "1a", 0.445, 0.3124, 0.5518], ["O", "1a", 0.4608, 0.7864, 0.4102], ["O", "1a", 0.4638, 0.9655, 0.6456], ["O", "1a", 0.474, 0.4722, 0.319], ["O", "1a", 0.5961, 0.9493, 0.2177], ["O", "1a", 0.6096, 0.4576, 0.9144], ["O", "1a", 0.6473, 0.1681, 0.0377], ["O", "1a", 0.6863, 0.6926, 0.1562], ["O", "1a", 0.7143, 0.8367, 0.7614], ["O", "1a", 0.7242, 0.354, 0.4759], ["O", "1a", 0.8504, 0.8595, 0.5242], ["O", "1a", 0.8678, 0.3764, 0.8349], ["O", "1a", 0.8967, 0.0365, 0.1497], ["O", "1a", 0.9209, 0.5498, 0.2619], ["O", "1a", 0.9628, 0.268, 0.3865], ["O", "1a", 0.9863, 0.7702, 0.087]], "relaxed_in": "r²SCAN+U (U = 2.4 eV on Ni, 1.7 eV on Mn and 1 eV on Cr)", "starting_structure": "a calculated one from the Materials Project"}, "ground_state": {"method": "r²SCAN+U", "program": "dft", "energy_above_hull_meV_per_atom": 126}, "notes_on_the_results": {"notes": ["By their coarse meshes of k-points, the list's energies can be several meV off.", "The runs in the list of orders had another structure, spin state or filling of the orbitals than the ground state, so their energies don't measure the coupling of its spins.", "The crystal's relaxation began in space group R3 with 36 atoms in the primitive cell, and didn't keep that symmetry.", "This is the lowest state found from 53 collinear starts. The list's distances and energies, per Ni or Mn or Cr atom, are from rougher runs with fewer k-points, on the structure to which parallel spins first relaxed. With the two compared states relaxed and with the full k-points, the best other state (spins opposed in none of the Mn–Ni pairs at 2.88 Å, none at 2.91 Å, all of Cr–Ni at 4.38 Å, none of Ni–Ni at 4.39 Å and 2/3 of Cr–Mn at 4.93 Å) lies 9.0 meV per Ni or Mn or Cr atom higher. The list leaves out further states, from +19.2 up.", "Parallel spins gain 27 meV per Ni or Mn or Cr atom by a distortion that changes the crystal's symmetry, to which an opposed order led, and the comparison allows for that.", "The electrons with a U may settle in several states, and this is the lowest that a search found in this cell. The orbitals with a U have less symmetry than the starting structure, and the atoms were free to follow.", "It is a half-metal, with its gap in the minority spin.", "The crystal comes out as a metal with its U, which suits insulators: a U favours moments, and an order of charges or orbitals that would open a gap can be missed."]}}